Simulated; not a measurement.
{"material": "amorphous SiO₂/largely crystalline HfO₂ with an oxide layer of 75% B and 25% P", "family": "dipole layers between amorphous silica and largely crystalline hafnia", "design": {"dopant": "P", "codopant": "B", "share": 75}, "added_cations_1e14_per_cm2": {"B": 5.44, "P": 1.81}, "method": "Learned potentials made this structure. NEP89 quenched the two films, and PET-MAD relaxed them, and then, with every mass set to 25 u, melted the middle of the stack at 5000 K, held it at 3200 K for 4.5 ps, cooled it to 1400 K in 9 ps and then to 100 K, and relaxed it. r²SCAN at 500 eV (PAW, Γ point, dipole correction) then relaxed it for up to 12 steps, towards 0.12 eV/Å. Atoms tagged 0 stayed where the potentials put them, and those tagged 2 moved as one body. The undoped stacks' and crystalline oxides' values were calculated beforehand in the DFT code, with the same PAW files. A threshold shift is the vacuum step of a blank, which is the same stack with a layer of HfO₂, less this stack's. In trials with P alone, no chain of bonds joined the silica to the hafnia in 3 of 16 cells. The shift of such a cell is that of two separate faces with the oxide between them, and not of a bonded gate stack.", "check_against_measurements": "This method missed its check: for six elements, differences between mean shifts were 0.32 V off, where 0.25 was allowed and predicting no change gives 0.44. That supports a large change's direction, and not its size. The other quantities are unchecked. No measured shift was compared for B. No measured shift was compared for P.", "limits": "There is no silicon channel, gate metal or fixed charge, and the layer was put at the interface by hand. The potentials have no explicit long-range electrostatics. PET-MAD's energies favour large dipoles more than r²SCAN's do, so it probably exaggerates differences between layers. The slab's free faces can set its gap. The melt's height is fixed by an assumed volume for each oxide, which the added thickness mostly repeats.", "note": "This is one small glass. Its step scatters from glass to glass by 0.6 to 1.2 V, depending on the layer, so only the mean of many is a prediction. A state's shares are as the DFT code divides it among the atoms, and another division would give other shares.", "zero_of_the_shifts": "The blank only adds HfO₂ to HfO₂, which should shift nothing, yet its vacuum step lies 0.26 ± 0.05 V from that of the stack with no layer, for an unknown cause. So the zero of these shifts is unsure by about that much, and those from the blank were mostly more negative than the measured ones.", "threshold_shift_of_all_cells_V": {"mean": -0.31, "standard_error": 0.099, "cells": 124, "mean_from_the_stack_with_no_layer": -0.061}, "r2SCAN": {"vacuum_step_hafnia_less_silica_eV": -0.952, "slab_gap_eV": 4.033, "highest_filled_state_shares": {"O": 0.93, "Si": 0.0, "Hf": 0.03, "B": 0.03, "P": 0.0}, "lowest_empty_state_shares": {"O": 0.39, "Si": 0.0, "Hf": 0.61, "B": 0.01, "P": 0.0}, "threshold_shift_V": -0.744, "largest_force_left_eV_per_angstrom": 0.184, "dopants": {"B": {"effective_coordination_number": 2.78, "oxygen_bond_angstrom": 1.348, "share_of_its_oxygens_on_Si": 0.06, "share_of_its_oxygens_on_Hf": 0.75}, "P": {"effective_coordination_number": 3.95, "oxygen_bond_angstrom": 1.538, "share_of_its_oxygens_on_Si": 0.0, "share_of_its_oxygens_on_Hf": 0.88}}, "Si_O_Si_bridges": 47, "oxygens_on_one_Si": 2, "O_O_bonds": 0}, "structure_from_the_learned_potentials": {"cell_angstrom": [10.5, 10.5, 29.0], "elements": "O O O O O Si Si O O O O O O O Si O O Si O O O Si Si Si Si O O Si O O O Si O Si O O O O O O O Si O O O Si O Si O O Si Si O O Si O Si O O Si Si O O O Si O Si O O Si O Si O O O O Hf Hf O Hf Hf O O O O O O O O Hf O O Hf Hf O Hf O Hf Hf O O O Hf O Hf Hf O Hf O Hf O O O O Hf O Hf Hf O Hf O Hf O Hf O O O O O O O O O O O O O O O Hf Hf Hf O O O B B B O O O P O O O O O B P O B O O O O B", "tags": "0001000011000001111000010111010011111001001001101011111011010011100111102112122122111112222121222111112112221121221212221112111222121122212121121111111111111111111111", "positions_angstrom": [[8.595, 2.858, 5.196], [7.49, 2.323, 7.506], [4.572, 2.184, 7.791], [4.366, 6.349, 12.074], [8.938, 7.068, 8.448], [7.246, 3.088, 6.097], [4.482, 1.883, 6.201], [7.182, 4.684, 6.38], [8.392, 2.81, 11.326], [4.854, 0.049, 9.357], [0.291, 10.341, 7.861], [3.583, 8.041, 5.744], [9.866, 8.601, 6.154], [5.073, 6.066, 6.308], [10.054, 2.414, 5.798], [10.155, 4.624, 11.414], [1.918, 5.754, 12.038], [4.862, 1.677, 9.328], [3.815, 2.028, 10.53], [5.875, 2.416, 5.517], [7.478, 7.368, 6.346], [3.532, 6.531, 6.348], [8.811, 2.454, 8.428], [4.391, 7.966, 11.825], [6.568, 6.095, 6.883], [8.877, 3.893, 9.13], [2.331, 9.938, 10.297], [3.514, 2.079, 12.143], [2.935, 6.519, 7.869], [3.361, 4.896, 10.001], [10.207, 0.818, 5.46], [3.209, 9.513, 6.332], [3.475, 3.693, 12.411], [9.954, 8.769, 11.654], [0.61, 9.654, 12.501], [3.131, 3.669, 15.951], [9.008, 1.151, 9.35], [2.65, 5.409, 5.535], [6.499, 6.269, 8.504], [6.275, 2.241, 9.886], [4.184, 0.282, 5.956], [2.167, 3.931, 6.076], [1.012, 5.859, 9.547], [8.343, 9.506, 7.973], [10.048, 2.59, 7.408], [7.675, 6.792, 9.508], [6.312, 2.728, 12.543], [9.527, 10.202, 8.87], [7.914, 5.65, 10.653], [0.786, 3.398, 5.372], [3.351, 5.127, 11.633], [2.168, 10.024, 11.902], [9.942, 9.403, 10.188], [4.217, 8.17, 10.205], [0.613, 5.88, 11.127], [2.064, 4.099, 7.71], [3.645, 9.475, 9.43], [3.189, 8.898, 12.499], [1.741, 9.798, 5.736], [8.772, 4.247, 10.69], [8.673, 8.107, 7.178], [3.147, 9.31, 7.934], [10.381, 7.249, 11.547], [5.798, 8.63, 12.319], [7.138, 9.185, 11.591], [3.262, 2.797, 5.671], [2.335, 5.307, 8.781], [7.317, 8.197, 10.281], [7.098, 0.308, 11.403], [6.996, 1.955, 11.324], [9.409, 1.023, 17.653], [0.245, 10.005, 6.27], [4.013, 2.7, 23.737], [5.286, 5.998, 20.099], [0.163, 2.464, 20.118], [1.572, 2.699, 23.798], [3.906, 0.973, 19.596], [2.721, 4.448, 23.372], [9.221, 7.948, 21.783], [8.894, 8.002, 19.671], [0.132, 6.198, 22.273], [9.262, 9.703, 23.734], [4.722, 8.699, 17.519], [3.727, 7.887, 15.634], [7.453, 10.189, 16.852], [1.371, 8.154, 16.904], [8.045, 2.61, 19.719], [9.261, 2.703, 23.736], [6.82, 2.7, 23.791], [2.72, 0.948, 23.371], [6.501, 0.951, 21.972], [1.662, 0.169, 15.355], [7.967, 4.45, 23.365], [6.421, 6.058, 18.429], [1.571, 9.697, 23.796], [0.134, 2.7, 22.267], [9.224, 0.957, 21.78], [9.33, 0.793, 19.696], [6.207, 9.667, 18.441], [7.991, 6.153, 19.986], [10.37, 9.624, 20.092], [7.875, 9.955, 19.69], [2.72, 7.947, 23.373], [8.858, 1.042, 15.173], [3.047, 9.682, 16.437], [5.382, 6.201, 22.263], [6.497, 4.451, 21.974], [7.968, 7.949, 23.365], [5.171, 4.3, 18.125], [0.155, 0.478, 14.327], [3.973, 0.951, 21.786], [9.696, 7.613, 17.606], [6.821, 6.201, 23.789], [4.014, 9.703, 23.743], [9.033, 4.482, 19.664], [3.972, 7.954, 21.786], [1.078, 6.308, 18.264], [7.97, 0.951, 23.363], [1.249, 0.949, 21.982], [0.136, 9.698, 22.267], [5.102, 2.725, 20.133], [6.472, 2.829, 18.449], [2.451, 2.947, 19.485], [5.383, 2.7, 22.264], [9.935, 9.311, 15.602], [0.49, 4.289, 18.835], [5.432, 1.11, 18.197], [1.247, 4.451, 21.986], [1.573, 6.198, 23.804], [4.016, 6.201, 23.74], [10.442, 6.455, 19.966], [6.821, 9.701, 23.791], [4.327, 0.174, 15.348], [5.517, 6.605, 16.727], [9.218, 4.456, 21.781], [3.969, 4.454, 21.783], [9.262, 6.2, 23.745], [2.8, 5.968, 18.953], [1.249, 7.945, 21.984], [7.006, 2.69, 14.419], [5.382, 9.701, 22.268], [3.921, 4.544, 19.678], [2.821, 0.118, 18.241], [6.498, 7.951, 21.974], [8.711, 3.638, 14.226], [4.298, 3.768, 15.596], [5.009, 0.707, 14.331], [4.68, 7.642, 16.545], [0.221, 2.4, 13.936], [4.375, 1.238, 13.193], [5.074, 9.906, 20.115], [10.432, 8.088, 16.299], [7.195, 7.916, 18.494], [7.753, 4.543, 18.079], [0.802, 5.354, 16.581], [7.41, 2.203, 16.665], [2.146, 1.104, 12.286], [10.071, 3.581, 14.162], [8.295, 0.91, 16.592], [8.554, 8.979, 12.426], [1.118, 3.213, 19.421], [0.26, 4.764, 14.349], [5.536, 3.775, 15.202], [6.358, 0.83, 14.401], [10.351, 6.967, 15.189], [0.327, 5.635, 15.37]]}, "structure_after_r2SCAN": {"cell_angstrom": [10.5, 10.5, 29.0], "elements": "O O O O O Si Si O O O O O O O Si O O Si O O O Si Si Si Si O O Si O O O Si O Si O O O O O O O Si O O O Si O Si O O Si Si O O Si O Si O O Si Si O O O Si O Si O O Si O Si O O O O Hf Hf O Hf Hf O O O O O O O O Hf O O Hf Hf O Hf O Hf Hf O O O Hf O Hf Hf O Hf O Hf O O O O Hf O Hf Hf O Hf O Hf O Hf O O O O O O O O O O O O O O O Hf Hf Hf O O O B B B O O O P O O O O O B P O B O O O O B", "tags": "0001000011000001111000010111010011111001001001101011111011010011100111102112122122111112222121222111112112221121221212221112111222121122212121121111111111111111111111", "positions_angstrom": [[8.595, 2.858, 5.196], [7.49, 2.323, 7.506], [4.572, 2.184, 7.791], [4.364, 6.337, 12.077], [8.938, 7.068, 8.448], [7.246, 3.088, 6.097], [4.482, 1.883, 6.201], [7.182, 4.684, 6.38], [8.355, 2.803, 11.294], [4.833, 0.047, 9.392], [0.291, 10.341, 7.861], [3.583, 8.041, 5.744], [9.866, 8.601, 6.154], [5.073, 6.066, 6.308], [10.054, 2.414, 5.798], [10.147, 4.61, 11.377], [1.912, 5.76, 12.009], [4.8, 1.673, 9.318], [3.638, 2.05, 10.397], [5.875, 2.416, 5.517], [7.478, 7.368, 6.346], [3.532, 6.531, 6.348], [8.811, 2.454, 8.428], [4.369, 7.955, 11.829], [6.568, 6.095, 6.883], [8.846, 3.897, 9.12], [2.318, 9.95, 10.3], [3.458, 2.07, 12.018], [2.935, 6.519, 7.869], [3.367, 4.907, 9.991], [10.207, 0.818, 5.46], [3.209, 9.513, 6.332], [3.44, 3.665, 12.365], [9.935, 8.769, 11.659], [0.597, 9.659, 12.489], [3.195, 4.733, 15.847], [9.009, 1.151, 9.345], [2.65, 5.409, 5.535], [6.499, 6.269, 8.504], [6.183, 2.257, 9.907], [4.184, 0.282, 5.956], [2.167, 3.931, 6.076], [1.005, 5.853, 9.534], [8.343, 9.506, 7.973], [10.048, 2.59, 7.408], [7.669, 6.807, 9.506], [6.265, 2.881, 12.481], [9.527, 10.202, 8.87], [7.909, 5.666, 10.648], [0.786, 3.398, 5.372], [3.341, 5.126, 11.622], [2.15, 10.004, 11.902], [9.935, 9.408, 10.191], [4.18, 8.152, 10.208], [0.598, 5.877, 11.114], [2.064, 4.099, 7.71], [3.628, 9.467, 9.438], [3.148, 8.867, 12.494], [1.741, 9.798, 5.736], [8.745, 4.25, 10.681], [8.673, 8.107, 7.178], [3.147, 9.31, 7.934], [10.37, 7.252, 11.527], [5.772, 8.647, 12.296], [7.114, 9.208, 11.572], [3.262, 2.797, 5.671], [2.335, 5.307, 8.781], [7.29, 8.216, 10.26], [7.075, 0.338, 11.413], [6.934, 1.988, 11.328], [9.452, 1.145, 17.44], [0.245, 10.005, 6.27], [4.097, 2.768, 23.528], [5.354, 6.07, 19.891], [0.264, 2.51, 19.908], [1.655, 2.767, 23.589], [3.985, 1.042, 19.398], [2.804, 4.517, 23.163], [9.305, 8.016, 21.575], [8.96, 8.093, 19.47], [0.216, 6.266, 22.065], [9.345, 9.772, 23.525], [4.8, 8.803, 17.264], [3.782, 7.952, 15.414], [7.515, 10.29, 16.644], [1.443, 8.221, 16.673], [8.132, 2.685, 19.532], [9.345, 2.771, 23.527], [6.903, 2.769, 23.582], [2.803, 1.016, 23.162], [6.584, 1.019, 21.764], [1.696, 0.428, 15.322], [8.05, 4.518, 23.156], [6.495, 6.133, 18.236], [1.655, 9.765, 23.588], [0.218, 2.768, 22.059], [9.307, 1.025, 21.571], [9.405, 0.868, 19.487], [6.271, 9.744, 18.228], [8.074, 6.221, 19.777], [10.437, 9.699, 19.886], [7.948, 10.047, 19.464], [2.804, 8.015, 23.165], [8.889, 1.157, 14.956], [3.078, 9.74, 16.244], [5.466, 6.269, 22.055], [6.58, 4.519, 21.765], [8.051, 8.018, 23.157], [5.239, 4.365, 17.931], [0.256, 0.68, 14.2], [4.057, 1.019, 21.577], [9.743, 7.827, 17.429], [6.904, 6.269, 23.58], [4.097, 9.771, 23.534], [9.124, 4.56, 19.447], [4.055, 8.023, 21.578], [1.132, 6.355, 18.028], [8.054, 1.019, 23.154], [1.332, 1.018, 21.773], [0.219, 9.766, 22.058], [5.188, 2.801, 19.938], [6.544, 2.904, 18.287], [2.551, 2.986, 19.274], [5.466, 2.768, 22.056], [10.038, 9.498, 15.442], [0.611, 4.351, 18.662], [5.499, 1.189, 17.997], [1.33, 4.519, 21.777], [1.657, 6.266, 23.595], [4.1, 6.269, 23.531], [10.521, 6.536, 19.717], [6.905, 9.769, 23.583], [4.266, 0.186, 15.015], [5.574, 6.678, 16.532], [9.302, 4.524, 21.572], [4.053, 4.522, 21.575], [9.345, 6.268, 23.536], [2.857, 6.018, 18.724], [1.332, 8.013, 21.776], [6.93, 2.899, 14.357], [5.466, 9.769, 22.059], [3.986, 4.622, 19.472], [2.914, 0.161, 18.052], [6.582, 8.02, 21.766], [8.658, 3.761, 14.083], [4.344, 4.473, 15.505], [5.016, 0.752, 14.075], [4.738, 7.717, 16.323], [0.243, 2.607, 13.81], [4.48, 1.134, 12.818], [5.151, 9.972, 19.902], [10.479, 8.248, 16.12], [7.246, 7.989, 18.311], [7.823, 4.61, 17.89], [0.399, 5.427, 16.456], [7.448, 2.303, 16.486], [2.101, 1.094, 12.325], [10.02, 3.746, 14.008], [8.345, 1.016, 16.376], [8.523, 8.975, 12.403], [1.22, 3.263, 19.226], [0.138, 4.982, 14.129], [5.509, 4.073, 15.088], [6.316, 1.024, 14.304], [10.346, 7.165, 14.987], [0.15, 5.797, 15.196]]}, "run_times": ["melt and quench of 2 cells with the learned potential PET-MAD, 64 runs (166 atoms): 1,981 to 5,864 s each on 4 vCPUs (AMD EPYC, Intel Xeon).", "r²SCAN relaxation, 127 runs (166 atoms): 99 to 917 s each on 16 vCPUs (AMD EPYC, Intel Xeon).", "HSE06 single point, 4 runs (166 atoms): 399 to 1,049 s each on 16 vCPUs (AMD EPYC, Intel Xeon)."]}